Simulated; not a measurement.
{"material": "amorphous GeMgO₃ on GaN", "family": "amorphous insulators on GaN and silicon carbide", "design": {"channel": "GaN", "host": "Ge", "guest": "Mg", "share": 0.5, "nitrogen": 0}, "what": "one cell of amorphous GeMgO₃", "formula": "Mg24Ge24O72", "method": "Quenched from the melt with the learned potential PET-MAD, which also gave the vibrations, and relaxed with its cell in r²SCAN (our DFT code). The gap with vibrations is from one snapshot, so its difference from the gap at rest is noisy. A gap is at Γ. It passes over one filled level for every 20 anions, and up to as many empty ones that are spread over fewer than ten atoms. The optical permittivity is from r²SCAN in VASP.", "check_against_measurements": {"summary": "Barriers for holes were compared with 18 photoemission values from three groups, mostly of simple oxides on GaN. A change of insulator within one group's values was 0.63 eV off, against 1.03 eV for predicting no change, but among the metal oxides alone it was hardly better than predicting no change. Barriers for electrons failed the same check (1.6 eV off, no better than no change), and oxynitrides, the interface's own dipole and the other properties are unchecked.", "properties": {"barrier for holes": {"bar": "missed, with an error in a change of 0.63 eV, where 0.5 was allowed and predicting no change gives 1.03", "least_change_taken_as_resolved": "0.65 eV"}}, "failed": {"barrier for electrons": "an error in a change of 1.63 eV, against a bar of 0.50 and 1.60 for predicting no change"}}, "known_limit": "Against 12 measured cases on GaN and SiC, ten of this method's conduction edges were within about 0.8 eV, as often high as low. MgO's was about 3 eV too low, and that of an oxide of Al and Ti 1.5 eV too high. So a change in the barrier for electrons between insulators was no better than predicting none.", "caveats": ["By our own rule, a cell is partly crystallised if its cations' strongest Bragg peak is over half a perfect crystal's. Glassy ones have 0.15 to 0.4 of it, and some lie between.", "The hybrid's gaps of these glasses can miss those of real films by about 2 eV either way. Silica's is 9.9 eV against a measured 8.9 (Afanas'ev and Stesmans, 2000), and MgO's barriers on GaN are 2.3 eV for holes and 0.1 for electrons, against a measured 1.2 and 2.8 (Supardan and colleagues, 2019)."], "quench_ps": 15.0, "partly_crystallised": false, "density_g_cm3": 3.766, "optical_permittivity_zz": 2.872, "gap_ev": {"r2scan": 3.249, "hse06": 4.394, "dielectric_dependent_pbe0": 6.152, "dielectric_dependent_pbe0_with_vibrations": 5.77}, "cations": {"Ge": {"anions_around": 4.292, "median_bond_angstrom": 1.765}, "Mg": {"anions_around": 4.833, "median_bond_angstrom": 2.033}}, "largest_force_left_ev_angstrom": 0.033, "structure_from_learned_potential": {"lattice_angstrom": [[11.559, 0.0, 0.0], [0.0, 11.559, 0.0], [0.0, 0.0, 11.559]], "sites_fractional": [["O", 0.5409, 0.5458, 0.5795], ["O", 0.3379, 0.5499, 0.4165], ["O", 0.5094, 0.2944, 0.1631], ["O", 0.7909, 0.077, 0.9231], ["Ge", 0.3147, 0.5884, 0.2689], ["O", 0.4184, 0.9898, 0.7112], ["Ge", 0.2387, 0.2456, 0.9239], ["O", 0.16, 0.6959, 0.4826], ["Ge", 0.4966, 0.4471, 0.1719], ["O", 0.0377, 0.4528, 0.8141], ["O", 0.4791, 0.5892, 0.2415], ["O", 0.8777, 0.3066, 0.777], ["Mg", 0.8463, 0.92, 0.9656], ["O", 0.1269, 0.9349, 0.4127], ["Ge", 0.6489, 0.0777, 0.883], ["O", 0.2184, 0.1804, 0.3856], ["Ge", 0.5886, 0.2827, 0.448], ["Ge", 0.2259, 0.0418, 0.4476], ["Ge", 0.2665, 0.0196, 0.734], ["Ge", 0.7486, 0.9662, 0.5489], ["Mg", 0.5197, 0.1189, 0.6429], ["O", 0.2291, 0.0801, 0.5985], ["Mg", 0.9445, 0.1427, 0.9437], ["Mg", 0.76, 0.4521, 0.3173], ["O", 0.208, 0.8929, 0.7829], ["Ge", 0.4722, 0.0503, 0.3253], ["Mg", 0.8549, 0.1678, 0.4085], ["O", 0.7295, 0.735, 0.2518], ["Ge", 0.0281, 0.2933, 0.7685], ["O", 0.951, 0.1083, 0.2651], ["O", 0.5751, 0.9474, 0.2963], ["Mg", 0.5694, 0.9629, 0.121], ["O", 0.1461, 0.3233, 0.6782], ["O", 0.758, 0.6264, 0.7233], ["O", 0.6644, 0.4655, 0.1613], ["O", 0.6001, 0.9984, 0.548], ["Mg", 0.9901, 0.3958, 0.9907], ["Ge", 0.1862, 0.4794, 0.769], ["O", 0.6177, 0.1698, 0.7691], ["O", 0.891, 0.7576, 0.0538], ["O", 0.844, 0.3067, 0.3051], ["O", 0.1218, 0.4393, 0.4365], ["Mg", 0.6518, 0.6763, 0.575], ["Mg", 0.9679, 0.9493, 0.3214], ["O", 0.6175, 0.9341, 0.84], ["O", 0.4638, 0.4442, 0.7759], ["O", 0.8949, 0.5575, 0.2591], ["O", 0.2213, 0.5988, 0.8548], ["O", 0.4938, 0.1849, 0.3829], ["O", 0.9877, 0.1798, 0.5265], ["O", 0.287, 0.215, 0.069], ["Ge", 0.9429, 0.2459, 0.2057], ["Mg", 0.4918, 0.8653, 0.5137], ["O", 0.5888, 0.4105, 0.3679], ["O", 0.5294, 0.7851, 0.6571], ["O", 0.7161, 0.224, 0.499], ["O", 0.4516, 0.2635, 0.9334], ["O", 0.0808, 0.5129, 0.0632], ["O", 0.3719, 0.9826, 0.4234], ["Mg", 0.127, 0.2833, 0.5071], ["Mg", 0.1426, 0.7689, 0.3248], ["Ge", 0.8447, 0.6714, 0.3472], ["Mg", 0.2575, 0.7581, 0.8856], ["O", 0.5043, 0.2929, 0.581], ["Mg", 0.0528, 0.492, 0.2389], ["O", 0.1671, 0.6113, 0.2569], ["Ge", 0.2018, 0.5526, 0.4968], ["O", 0.2637, 0.3911, 0.887], ["O", 0.3291, 0.4418, 0.1962], ["O", 0.7692, 0.8188, 0.592], ["O", 0.0838, 0.2566, 0.9227], ["O", 0.8579, 0.5147, 0.9653], ["O", 0.0644, 0.8616, 0.2002], ["O", 0.5582, 0.0913, 0.0114], ["Mg", 0.5104, 0.565, 0.4214], ["O", 0.4237, 0.0726, 0.1805], ["Ge", 0.0936, 0.8869, 0.057], ["Ge", 0.4993, 0.8653, 0.7757], ["Ge", 0.3353, 0.8042, 0.1317], ["Mg", 0.0404, 0.8513, 0.7882], ["O", 0.2523, 0.9084, 0.0597], ["O", 0.6615, 0.4196, 0.9171], ["O", 0.6961, 0.3917, 0.6825], ["Ge", 0.8458, 0.7467, 0.7119], ["Mg", 0.8055, 0.4701, 0.7849], ["O", 0.2486, 0.524, 0.6382], ["Ge", 0.753, 0.7581, 0.1034], ["O", 0.9898, 0.7144, 0.6796], ["Ge", 0.9683, 0.0737, 0.6335], ["O", 0.0186, 0.1317, 0.7651], ["O", 0.9032, 0.2643, 0.0612], ["O", 0.3187, 0.6744, 0.054], ["Ge", 0.5545, 0.4233, 0.6561], ["Mg", 0.2331, 0.278, 0.2359], ["O", 0.6639, 0.6553, 0.0233], ["Ge", 0.4479, 0.1888, 0.0723], ["O", 0.0935, 0.7756, 0.95], ["O", 0.547, 0.7307, 0.4366], ["Mg", 0.4899, 0.6813, 0.0], ["O", 0.9479, 0.7748, 0.3859], ["O", 0.7568, 0.5935, 0.4411], ["Mg", 0.7536, 0.2335, 0.6778], ["O", 0.3217, 0.763, 0.2776], ["Mg", 0.9942, 0.6401, 0.9968], ["O", 0.831, 0.9962, 0.428], ["O", 0.813, 0.0658, 0.6519], ["O", 0.4693, 0.4991, 0.0194], ["Ge", 0.7207, 0.509, 0.027], ["O", 0.4877, 0.814, 0.1198], ["Mg", 0.5584, 0.772, 0.2812], ["Ge", 0.5093, 0.3987, 0.9091], ["O", 0.0181, 0.9352, 0.6321], ["O", 0.8703, 0.8438, 0.8225], ["O", 0.2795, 0.1311, 0.8359], ["Mg", 0.0375, 0.7956, 0.5382], ["O", 0.7122, 0.8972, 0.0706], ["O", 0.4276, 0.7859, 0.8798], ["O", 0.0061, 0.9907, 0.9921], ["O", 0.075, 0.3226, 0.217], ["Mg", 0.2407, 0.526, 0.0116]]}, "structure_after_r2scan": {"lattice_angstrom": [[11.444, 0.221, -0.114], [0.221, 11.434, 0.021], [-0.114, 0.021, 11.725]], "sites_fractional": [["O", 0.5611, 0.541, 0.5773], ["O", 0.3449, 0.5538, 0.4282], ["O", 0.5255, 0.2883, 0.1533], ["O", 0.7738, 0.079, 0.9292], ["Ge", 0.3187, 0.5825, 0.2799], ["O", 0.4135, 0.9861, 0.7007], ["Ge", 0.2526, 0.2513, 0.9205], ["O", 0.1542, 0.6894, 0.4797], ["Ge", 0.5048, 0.4384, 0.1901], ["O", 0.0165, 0.4499, 0.8064], ["O", 0.4785, 0.59, 0.2454], ["O", 0.8863, 0.2714, 0.7986], ["Mg", 0.8421, 0.9199, 0.9635], ["O", 0.1314, 0.9339, 0.4023], ["Ge", 0.6324, 0.0746, 0.8821], ["O", 0.2204, 0.1792, 0.3822], ["Ge", 0.5862, 0.2876, 0.4513], ["Ge", 0.2288, 0.0384, 0.4391], ["Ge", 0.2596, 0.0277, 0.727], ["Ge", 0.7527, 0.9695, 0.5479], ["Mg", 0.5105, 0.1202, 0.6383], ["O", 0.2291, 0.0853, 0.5873], ["Mg", 0.9193, 0.1559, 0.948], ["Mg", 0.7627, 0.4551, 0.3163], ["O", 0.2096, 0.8986, 0.7768], ["Ge", 0.4785, 0.0519, 0.3287], ["Mg", 0.8567, 0.1733, 0.4087], ["O", 0.7321, 0.7333, 0.24], ["Ge", 0.0368, 0.2754, 0.7727], ["O", 0.9539, 0.1093, 0.2671], ["O", 0.5851, 0.949, 0.2946], ["Mg", 0.5685, 0.9602, 0.1222], ["O", 0.1447, 0.3268, 0.6832], ["O", 0.7659, 0.6289, 0.7248], ["O", 0.6666, 0.4652, 0.1664], ["O", 0.6022, 0.0019, 0.5473], ["Mg", 0.9933, 0.3938, 0.9908], ["Ge", 0.166, 0.4847, 0.7686], ["O", 0.6061, 0.1676, 0.7666], ["O", 0.8897, 0.7439, 0.0316], ["O", 0.8461, 0.3092, 0.3062], ["O", 0.1404, 0.4287, 0.4464], ["Mg", 0.6615, 0.6769, 0.5742], ["Mg", 0.9659, 0.9487, 0.3201], ["O", 0.6124, 0.9298, 0.8375], ["O", 0.469, 0.455, 0.7803], ["O", 0.8959, 0.5559, 0.2541], ["O", 0.1791, 0.6097, 0.8585], ["O", 0.4909, 0.1854, 0.3952], ["O", 0.9896, 0.1833, 0.5249], ["O", 0.2841, 0.2187, 0.0699], ["Ge", 0.9461, 0.2484, 0.2085], ["Mg", 0.4941, 0.8672, 0.5169], ["O", 0.5799, 0.41, 0.358], ["O", 0.5352, 0.7814, 0.656], ["O", 0.7201, 0.235, 0.5018], ["O", 0.4331, 0.2669, 0.9342], ["O", 0.0848, 0.5149, 0.0544], ["O", 0.3786, 0.9799, 0.4206], ["Mg", 0.1372, 0.2744, 0.5148], ["Mg", 0.1393, 0.7656, 0.3239], ["Ge", 0.845, 0.6709, 0.34], ["Mg", 0.2545, 0.7615, 0.8814], ["O", 0.5092, 0.3027, 0.585], ["Mg", 0.0525, 0.4979, 0.2188], ["O", 0.1704, 0.6039, 0.257], ["Ge", 0.2071, 0.5478, 0.5039], ["O", 0.2565, 0.4021, 0.8819], ["O", 0.3423, 0.4291, 0.2202], ["O", 0.7772, 0.8192, 0.5885], ["O", 0.0922, 0.2528, 0.9203], ["O", 0.8498, 0.4992, 0.9617], ["O", 0.0507, 0.8542, 0.1964], ["O", 0.5399, 0.0826, 0.0063], ["Mg", 0.5162, 0.5707, 0.4251], ["O", 0.4234, 0.0789, 0.1886], ["Ge", 0.0877, 0.9015, 0.0625], ["Ge", 0.4958, 0.8609, 0.7716], ["Ge", 0.3277, 0.8077, 0.1363], ["Mg", 0.043, 0.8622, 0.7813], ["O", 0.2437, 0.9272, 0.082], ["O", 0.6477, 0.3935, 0.938], ["O", 0.7071, 0.3895, 0.7053], ["Ge", 0.8485, 0.7514, 0.7161], ["Mg", 0.8303, 0.4722, 0.7867], ["O", 0.2422, 0.5341, 0.6504], ["Ge", 0.7554, 0.7461, 0.0909], ["O", 0.9944, 0.7118, 0.6885], ["Ge", 0.9764, 0.0707, 0.6234], ["O", 0.0514, 0.1145, 0.7489], ["O", 0.9015, 0.2728, 0.0668], ["O", 0.309, 0.6884, 0.0437], ["Ge", 0.565, 0.4261, 0.6675], ["Mg", 0.2361, 0.2795, 0.2432], ["O", 0.659, 0.6444, 0.0202], ["Ge", 0.4434, 0.1886, 0.0759], ["O", 0.0954, 0.8009, 0.9477], ["O", 0.5536, 0.7347, 0.4359], ["Mg", 0.4849, 0.6823, 0.004], ["O", 0.9448, 0.7738, 0.3834], ["O", 0.7604, 0.5933, 0.4342], ["Mg", 0.7528, 0.2259, 0.6918], ["O", 0.3162, 0.7592, 0.2776], ["Mg", 0.0189, 0.6481, 0.968], ["O", 0.8327, 0.0014, 0.4291], ["O", 0.8208, 0.0658, 0.651], ["O", 0.452, 0.4991, 0.0273], ["Ge", 0.7169, 0.493, 0.0278], ["O", 0.4815, 0.815, 0.1239], ["Mg", 0.5623, 0.7721, 0.2806], ["Ge", 0.4962, 0.402, 0.9167], ["O", 0.0213, 0.9276, 0.6177], ["O", 0.8721, 0.8602, 0.8143], ["O", 0.2896, 0.1385, 0.8253], ["Mg", 0.0263, 0.7802, 0.5386], ["O", 0.7078, 0.8882, 0.0629], ["O", 0.4257, 0.78, 0.8728], ["O", 0.99, 0.0059, 0.0044], ["O", 0.0761, 0.3266, 0.2142], ["Mg", 0.2454, 0.5319, 0.0069]]}, "run_times": ["r²SCAN and HSE06 on the channel's crystal in our DFT code (4 atoms): 11 s on 16 vCPUs (Intel Xeon).", "melt, quench and vibrations of the glass with PET-MAD, 6 runs (120 atoms): 2,277 to 2,876 s each on 4 vCPUs (AMD EPYC).", "r²SCAN relaxation of the glass in our DFT code, 6 runs (120 atoms): 166 to 656 s each on 16 vCPUs (AMD EPYC, Intel Xeon).", "levels of the glass in our DFT code, once with HSE06 and twice with dielectric-dependent PBE0, 6 runs (120 atoms): 335 to 704 s each on 16 vCPUs (AMD EPYC).", "melt and quench of the insulator on the channel with PET-MAD, 10 runs (302 atoms): 1,591 to 2,232 s each on 16 vCPUs (AMD EPYC).", "r²SCAN relaxation of the stack in our DFT code, 10 runs (392 atoms): 380 to 859 s each on 16 vCPUs (AMD EPYC, Intel Xeon)."]}